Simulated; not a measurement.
{"formula": "FrGdCdTe3", "space_group": "Cmcm", "property": "Mössbauer parameters", "of": {"nucleus": "155Gd"}, "method": {"name": "r²SCAN+rVV10", "program": "dft", "known_error": "In our tests its isomer shifts missed 17 measured ones by 0.02 mm/s on average, of a range of 0.7."}, "notes": ["The parameters are for atoms at rest. Velocities are for the γ ray of 86.5 keV. The coupling is eQVzz, for the ground level's tabulated quadrupole moment Q of +1270 mb (Stone, IAEA, INDC(NDS)-0833, 2021).", "The isomer shift is against a source in SmPd₃, from the density at the nucleus by a straight line that is fitted to the measured shifts of 17 sites. Thirteen of those sites are in closely related silicides, and none is in an oxide. In our tests on three metals, Vzz was 0.4 to 1.6 times the measured one.", "Spin–orbit coupling is left out, which can move the gradients at and beside Gd and Te. In our tests it moved some heavy elements' by next to nothing, and Bi's in Bi₂Se₃ by over half.", "The gradients are those of the magnetic state, whose order, uneven filling of the orbitals or slight distortion can give a site a gradient or an asymmetry that the structure's symmetry forbids.", "The remaining notes are on the crystal's structure and ground state.", "Nearly all the compounds of Fr from which the hull is built are copies of like elements' compounds, so a missing competing phase is likelier than usual.", "The gap in r²SCAN+rVV10 is typically 20 to 30% too narrow, by our tests.", "With spin–orbit coupling a gap in r²SCAN+rVV10 is usually too narrow, so it needn't be nearer the real one than the gap without.", "r²SCAN+rVV10 can choose the wrong magnetic order, or give one to a crystal that really has none."], "caution": "The crystal's structure or ground state is in some doubt; see the notes after the results.", "values": {"sites": {"Gd": {"isomer_shift_mm_per_s": 0.55, "quadrupole_coupling_mm_per_s": 2.93, "Vzz_1e21_V_per_m2": 6.65, "asymmetry": 0.04, "Vzz_axis": "along c"}}}, "structure": {"cell": {"a": 4.527, "b": 17.049, "c": 11.861}, "sites": [["Fr", "4c", 0, 0.2529, 0.25], ["Gd", "4a", 0, 0, 0], ["Cd", "4c", 0, 0.541, 0.25], ["Te", "4c", 0, 0.938, 0.25], ["Te", "8f", 0, 0.3767, 0.5464]], "relaxed_in": "r²SCAN+rVV10", "starting_structure": "a guess, made by putting other elements into another crystal's structure, with its cell estimated from like compounds, by learned potentials and a fit to DFT's volumes"}, "ground_state": {"method": "r²SCAN+rVV10", "program": "dft", "energy_above_hull_meV_per_atom": 0, "magnetic_order": "antiferromagnetic"}, "notes_on_the_results": {"notes": ["No hyperfine field is given, since in our tests at Eu and Gd its contact part was 3 to 8 times the whole measured field.", "The remaining notes are on the crystal's structure and ground state.", "The ground state's band edges weren't searched for again with spin–orbit coupling, so its gap with that may be too wide."]}, "run_times": {"this_property": ["r²SCAN+rVV10 single point with electric field gradients (24 atoms, 48 k-points, spin-polarised): 4.2 min on 16 vCPUs (Intel Xeon)."]}}